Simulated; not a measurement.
{"formula": "CuZnP2O7", "space_group": "P-1", "property": "altermagnetism and spin splitting", "method": {"name": "r²SCAN+U (U = 3 eV on Cu)", "program": "dft", "known_error": "Its classing of a given order agreed with a second analysis for all 137 antiferromagnets in our tests, so it is as sure as the calculated order and structure."}, "notes": ["The remaining notes are on the crystal's structure and ground state.", "In our tests on ten oxides and oxychlorides of divalent Cu, the gap in r²SCAN with a U missed measured ones by 0.4 eV on average, and was from 1.0 too narrow to 0.4 too wide.", "r²SCAN+U can choose the wrong magnetic order, or give one to a crystal that really has none."], "caution": "The crystal's structure or ground state is in some doubt; see the notes after the results.", "values": {"is_altermagnet": false, "largest_spin_moment_within_a_sphere_μB": 0.76}, "structure": {"cell": {"a": 6.081, "b": 6.286, "c": 7.078, "alpha": 69.54, "beta": 76.26, "gamma": 80.81}, "sites": [["Cu", "2i", 0.1605, 0.0937, 0.2774], ["Zn", "2i", 0.4406, 0.2846, 0.6999], ["P", "2i", 0.0988, 0.6396, 0.1738], ["P", "2i", 0.3426, 0.7898, 0.7349], ["O", "2i", 0.1001, 0.3952, 0.3097], ["O", "2i", 0.1322, 0.246, 0.8682], ["O", "2i", 0.1547, 0.9498, 0.6417], ["O", "2i", 0.2338, 0.785, 0.2348], ["O", "2i", 0.2485, 0.6231, 0.9553], ["O", "2i", 0.4572, 0.6301, 0.6138], ["O", "2i", 0.4887, 0.0675, 0.2425]], "relaxed_in": "r²SCAN+U (U = 3 eV on Cu)", "starting_structure": "a calculated one from the Alexandria database"}, "ground_state": {"method": "r²SCAN+U", "program": "dft", "energy_above_hull_meV_per_atom": 10, "magnetic_order": "antiferromagnetic"}, "notes_on_the_results": {"notes": ["In the calculated order, spins are opposed in all of the Cu–Cu pairs at 3.22 Å. The real crystal's pattern can be another.", "It isn't an altermagnet, since a translation takes one spin's atoms to the other's, which makes the two spins' bands the same at every k-point. None of the orders that were searched is one.", "The remaining notes are on the crystal's structure and ground state.", "The crystal lies 10 meV per atom above another structure of this formula, one from the Materials Project in space group P-1 too but with its atoms arranged differently."]}}